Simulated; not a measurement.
{"formula": "NbON", "space_group": "P2_1/c", "property": "point defect", "of": {"defect": "O on N's site"}, "method": {"name": "HSE06 supercell at one k-point, with the atoms held where r²SCAN left them after a search in PBEsol, and corrected for its size", "program": "VASP 6.6.1, with our DFT code for the band gap and the permittivities, and pydefect 0.10.1 for the correction", "known_error": "This sort of defect wasn't checked systematically, but donors' levels deeper than 0.1 eV were 0.3 eV from measured ones on average, and anion vacancies' 0.5 eV."}, "notes": ["Charges from +1 to −1 were calculated, in a supercell of 96 atoms whose images lie 10.4 Å apart. There, at one mean-value k-point, away from Γ, VASP relaxed ten defect structures with PBEsol, and then, with r²SCAN, the best at each charge that the defect held. A relaxation stops, often at its first step in the second functional, once it is predicted to gain under 4 meV more in the first or 8 meV in the second, and that gain is counted. One that runs out of steps may have up to 50 meV left. The size correction (after Kumagai and Oba) uses a static permittivity of 22 to 40 by axis.", "Only the nearest neighbours are listed, so longer bonds may be left out.", "A shallow level's depth isn't the hybrid's own, since the model takes its mass and permittivity from the study in r²SCAN. In such a compound of Nb, HSE06's gap may be too wide as well as too narrow, and the levels' depths err with it.", "The remaining notes are on the crystal's structure and ground state.", "The gap in r²SCAN is typically 20 to 30% too narrow, by our tests."], "caution": "Some of these results are doubtful; see the notes after them.", "structure": {"cell": {"a": 4.982, "b": 5.04, "c": 5.197, "beta": 99.72}, "sites": [["Nb", "4e", 0.2074, 0.0483, 0.2804], ["O", "4e", 0.4394, 0.1782, 0.6503], ["N", "4e", 0.0547, 0.7451, 0.5253]], "relaxed_in": "r²SCAN", "starting_structure": "a measured one from the Crystallography Open Database"}, "values": {"host_band_gap_eV": 2.76, "stable_charges": [1, 0], "transition_levels": [{"charges": "+1/0", "above_valence_band_eV": 2.74, "below_conduction_band_eV": 0.02, "kind": "shallow donor"}]}, "ground_state": {"method": "r²SCAN", "program": "our DFT code", "energy_above_hull_meV_per_atom": 0, "magnetic_order": "none"}, "notes_on_the_results": {"notes": ["VASP then ran HSE06 on two of the defect's structures and on the perfect cell, with the atoms held. Those are the states that were stable in r²SCAN or might become so, and the hybrid hasn't tested any other charge. The valence-band top is the perfect cell's highest level, moved by r²SCAN's step from its k-point to the true top, and the gap of 2.8 eV is HSE06's by our DFT code.", "As the Fermi level rises through the gap, the defect's charge goes from +1 to 0. (+1/0) is shallow: no deeper state of its electron was found, and a hydrogen-like model with a calculated band mass of 1.1 free-electron masses binds it by roughly 0.019 eV. No negative state was found to be stable in the gap.", "Counting from the valence-band top, the study from r²SCAN's energies, in the same gap, has (+1/0) shallow, about 0.019 eV from the conduction-band bottom by a hydrogen-like model.", "At a charge of +1, it has 4 Nb at 2.09 to 2.23 Å, 1 O at 2.50 Å and 1 N at 2.50 Å, where N had 4 Nb at 2.04 to 2.20 Å, 1 O at 2.51 Å and 1 N at 2.53 Å.", "In HSE06 some of the charge is in a band at a charge of 0, so that state is left out.", "At a charge of −1 the extra electrons spread widely from each of the search's usual starting structures that settled in PBEsol, whose conduction band lies too low. So four distorted starting structures were relaxed again at a k-point where that band lies 0.21 eV higher. None gave a settled structure with those electrons localised in the gap. A DX centre isn't ruled out.", "These further numbers aren't settled. A state at a charge of 0 isn't counted, since some of the charge is in a band. If it is counted, then by HSE06's own states, at +1 and 0, (+1/0) lies 0.16 eV below the conduction-band bottom. The energy of so spread an electron depends on the cell. At its one k-point, the perfect crystal's lowest empty level lies 0.03 eV above the conduction-band bottom, and the electron gains up to 0.13 eV by exchange with itself."]}, "run_times": {"this_property": ["Our DFT code, r²SCAN single point (12 atoms, 80 k-points): 10 s on 4 vCPUs (Intel Xeon Platinum 8488C).", "Our DFT code, HSE06 single point with band energies (12 atoms, 80 k-points, bands at 5 k-points): 65 s on 16 vCPUs (AMD EPYC).", "Our DFT code, r²SCAN single point with band energies (12 atoms, 160 k-points, bands at 4 k-points): 11 s on 4 vCPUs (AMD EPYC).", "Our DFT code, r²SCAN DFPT Γ-point phonons, permittivity and Born charges with their ground state (12 atoms, 120 k-points, further k-points of its own for the field's response): 26 s on 16 vCPUs (AMD EPYC).", "pydefect, finite-size charge corrections, 13 runs: 2 to 3 s each on 4 vCPUs, summing to 32 s.", "Its runs, timed or not, include those on the perfect crystal, and the semilocal search for the defect's structures."]}}